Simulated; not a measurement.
{"formula": "K2O2", "space_group": "Immm", "property": "effective masses", "method": {"name": "r²SCAN without spin–orbit coupling or phonons, as the bare bands' conductivity masses, averaged over each edge's carriers at 300 K", "program": "The DFT code and BoltzTraP2 26.3.1", "known_error": "We have no test on bands as narrow as its holes', whose masses depend strongly on the functional, and whose real carriers often hop as small polarons, while in our tests the electrons' masses of 12 semiconductors were 8% off HSE06's."}, "notes": ["A carrier's mass is the harmonic mean over directions.", "The distance to the next band is the least at one k-point, among the states within 0.1 eV of the edge.", "Coordinates of k are in the reciprocal axes of the conventional cell.", "The remaining notes are on the crystal's structure and ground state.", "The gap in r²SCAN is typically 20 to 30% too narrow, by our tests."], "caution": "Some of these results are doubtful; see the notes after them.", "values": {"electron_mass_mₑ": 0.81, "electron_masses_by_direction_mₑ": {"along a": 0.72, "along b": 0.84, "along c": 0.9}, "electron_density_of_states_mass_mₑ": 1.3, "effective_density_of_conduction_states_at_300_K_per_cm3": 3.6e+19, "conduction_bottom_at": "near k = (0, 0.35, 0)", "distance_to_the_next_conduction_band_eV": 2.05, "hole_mass_mₑ": 5.4, "hole_masses_by_direction_mₑ": {"along b": 4.2, "along a": 4.9, "along c": 8.5}, "hole_density_of_states_mass_mₑ": 6.9, "effective_density_of_valence_states_at_300_K_per_cm3": 4.5e+20, "valence_top_at": "Γ", "distance_to_the_next_valence_band_eV": 0.02}, "structure": {"cell": {"a": 4.004, "b": 5.641, "c": 6.709}, "sites": [["K", "4i", 0, 0, 0.2606], ["O", "4g", 0, 0.3664, 0]], "relaxed_in": "r²SCAN", "starting_structure": "a calculated one from the Alexandria database"}, "ground_state": {"method": "r²SCAN", "program": "dft", "energy_above_hull_meV_per_atom": 0, "magnetic_order": "none"}, "notes_on_the_results": {"notes": ["HSE06 puts the valence top at zone-boundary point k = (0, 0, 1), so the holes' masses may differ from these."]}, "run_times": {"this_property": ["r²SCAN single point with band energies, 5 runs (4 atoms, 144 k-points): from 7 s (bands at 110 k-points) to 13 s (bands at 320 k-points) on 4 vCPUs (Intel Xeon), summing to 47 s.", "BoltzTraP2, band interpolation and Boltzmann transport (4 atoms, 3 bands, 550 irreducible k-points): 11 s on 4 vCPUs (AMD EPYC).", "Together these used 3.9 vCPU-minutes."]}}